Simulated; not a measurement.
{"formula": "Li3FeH7", "space_group": "Cm", "property": "Bader charges", "method": {"name": "r²SCAN, with Bader's analysis of the density", "program": "our DFT code", "known_error": "In our tests on over 100 crystals, our DFT code's and VASP's mean charges of an element differed by 0.01 e in the median, and by about 0.3 e at most, in perchlorates, where our DFT code's match a calculation with all the electrons."}, "notes": ["Sites are numbered by element in the order of the structure's list, and are given only where an element's atoms differ by 0.05 e or more.", "A Bader charge is not an oxidation state: in a salt it's usually smaller, and in an alloy it also counts how the atoms share the space.", "Our own script averages the atoms' charges, and gives any maximum of the density on a bond between two like atoms of a non-metal or metalloid to those atoms.", "The remaining notes are on the crystal's structure and ground state.", "The gap in r²SCAN is typically 20 to 30% too narrow, by our tests.", "r²SCAN puts the magnetic metals Cr, Fe and Co too low in energy beside many of their compounds, so this crystal's energy above the hull may be too high."], "structure": {"cell": {"a": 6.607, "b": 6.784, "c": 4.647, "beta": 134.02}, "sites": [["Li", "2a", 0, 0, 0], ["Li", "4b", 0.0214, 0.271, 0.5045], ["Fe", "2a", 0.5148, 0, 0.9835], ["H", "2a", 0.2419, 0, 0.8907], ["H", "2a", 0.3301, 0, 0.5233], ["H", "2a", 0.699, 0, 0.4468], ["H", "4b", 0.2293, 0.3769, 0.0419], ["H", "4b", 0.4463, 0.2164, 0.9649]], "relaxed_in": "r²SCAN", "starting_structure": "a calculated one from the Alexandria database"}, "values": {"mean_charges_e": {"Li": 0.89, "Fe": 0.52, "H": -0.46}, "charges_of_unlike_sites_e": {"H1": -0.43, "H2": -0.57, "H3": -0.57, "H4": -0.38, "H5": -0.42}, "mean_basin_volumes_Å3": {"Li": 3.5, "Fe": 10.7, "H": 7.7}}, "ground_state": {"method": "r²SCAN", "program": "our DFT code", "energy_above_hull_meV_per_atom": 44, "magnetic_order": "none"}, "run_times": {"this_property": ["Our DFT code, r²SCAN single point with Bader charges (11 atoms, 8×8×8 k-mesh): 23 s on 4 vCPUs (Intel Xeon)."]}}